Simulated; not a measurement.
{"formula": "Ti6Ir7Al16", "space_group": "Fm-3m", "property": "relaxed structure and formation energy", "method": {"name": "r²SCAN", "program": "dft", "known_error": "On alloys and other crystals with few anions or none in our tests, it missed measured formation enthalpies by 0.05 eV per atom and volumes by 1.5% on average. Its competing phases and elements may have used one too. Put on one zero, their energies agreed within 0.13 meV per atom in nine of ten, but about one magnetic run in fifty ended in another state."}, "notes": ["A learned potential took the relaxation's first steps, and DFT finished it. No distortion of lower symmetry was looked for, except any that an order of spins or orbitals brings, so the crystal may be unstable against one.", "The values with spin–orbit coupling rest on a further run, with no atom moved. All the others leave it out.", "The hull is built from a list of measured and predicted phases of these elements, in the same method. Most of those were relaxed by a learned potential and then loosely by DFT, which in a few left the potential's cell as it was.", "In our tests the cohesive energies of 22 transition metals missed by 0.4 eV per atom on average, and a compound carries its elements' errors in proportion.", "The states at the Fermi level are averaged over about 0.1 eV.", "A label such as Ir1 counts that element's sites, in the structure's order.", "The formation energy is relative to ω-Ti (lower in r²SCAN than its usual form), fcc Ir and fcc Al.", "Our list of phases has no other structure of this formula, so none was compared."], "values": {"formation_energy_eV_per_atom": -0.837, "energy_above_hull_meV_per_atom": 33, "cohesive_energy_eV_per_atom": 5.51, "band_gap_eV": 0.0, "states_at_fermi_level_per_eV_per_atom": 0.57, "unenhanced_sommerfeld_coefficient_mJ_per_K2_per_mol_of_atoms": 1.35, "density_g_per_cm3": 7.78, "volume_Å3_per_atom": 15.19, "magnetic_order": "none", "formation_energy_with_spin_orbit_eV_per_atom": -0.832, "band_gap_with_spin_orbit_eV": 0.0, "states_at_fermi_level_with_spin_orbit_per_eV_per_atom": 0.6, "dimensions_of_bonding": 3, "is_polar": false, "nearest_neighbours_Å": {"Ir–Al": 2.47, "Ti–Al": 2.71}, "neighbours": {"Ti": "8 Al (4 at 2.71 and 4 at 3.19 Å), 4 Ti at 3.03 Å and 4 Ir at 3.14 Å", "Ir1": "8 Al at 2.52 Å [cube]", "Ir2": "8 Al (4 at 2.47 and 4 at 2.65 Å) and 4 Ti at 3.14 Å [icosahedron]", "Al1": "4 Ir (1 at 2.52 and 3 at 2.65 Å), 6 Al (3 at 2.75 and 3 at 2.91 Å) and 3 Ti at 3.19 Å", "Al2": "3 Ir at 2.47 Å, 3 Ti at 2.71 Å and 6 Al (3 at 2.75 and 3 at 3.13 Å) [distorted icosahedron]"}, "lowest_mixture_of_other_formulas": [{"formula": "Ti8Ir7Al15", "space_group": "Imm2", "share_of_atoms": 0.761, "formation_energy_eV_per_atom": -0.896, "structure_is_by_analogy": true}, {"formula": "Ir2Al5", "space_group": "P6_3/mmc", "share_of_atoms": 0.223, "formation_energy_eV_per_atom": -0.814, "structure_is_by_analogy": true}, {"formula": "TiAl3", "space_group": "I4/mmm", "share_of_atoms": 0.016, "formation_energy_eV_per_atom": -0.44}], "energy_above_that_mixture_meV_per_atom": 33}, "structure": {"cell": {"a": 12.08}, "sites": [["Ti", "24e", 0.3226, 0, 0], ["Ir", "4a", 0, 0, 0], ["Ir", "24d", 0, 0.25, 0.25], ["Al", "32f", 0.1203, 0.1203, 0.1203], ["Al", "32f", 0.3417, 0.3417, 0.3417]], "relaxed_in": "r²SCAN", "before_relaxation": {"source": "a calculated one from the Materials Project", "space_group": "Fm-3m", "cell": {"a": 12.079}, "sites": [["Ti", "24e", 0.323, 0, 0], ["Ir", "4a", 0, 0, 0], ["Ir", "24d", 0, 0.25, 0.25], ["Al", "32f", 0.1203, 0.1203, 0.1203], ["Al", "32f", 0.3416, 0.3416, 0.3416]]}}, "notes_on_the_results": {"notes": ["The relaxed crystal is itself among the listed phases, one from the Materials Project, and the Materials Project or the COD lists a sample in its space group.", "No lower state came from starting with parallel or opposed spins. The first, coarse run had moments, which died in the relaxation."]}, "run_times": {"relaxation_and_ground_state": ["The learned potential PET-MAD, first guess at the structure, which DFT may not use (29 atoms): 12 s on 4 vCPUs (AMD EPYC).", "r²SCAN single point, 5 runs (29 atoms): from 11 s (4×4×4 k-mesh, light settings) to 34 s (4×4×4 k-mesh, spin-polarised, light settings) on 4 vCPUs, summing to 1.9 min.", "r²SCAN single point, 6 runs: from 7 s (29 atoms, 6×6×6 k-mesh) to 46 s (58 atoms, 32 k-points, spin-polarised, light settings) on 16 vCPUs (AMD EPYC), summing to 2.6 min.", "r²SCAN relaxation, 2 runs (29 atoms, 5×5×5 k-mesh, spin-polarised): 21 s (6 steps) and 23 s (5 steps) on 16 vCPUs (AMD EPYC).", "r²SCAN single point with band energies (29 atoms, 5×5×5 k-mesh, bands at 29 k-points): 10 s on 16 vCPUs (AMD EPYC).", "r²SCAN single point with density of states (29 atoms, 4×4×4 k-mesh, 8×8×8 k-mesh for the density of states): 8 s on 16 vCPUs (AMD EPYC).", "r²SCAN+SOC single point with density of states (29 atoms, 4×4×4 k-mesh, 8×8×8 k-mesh for the density of states): 31 s on 16 vCPUs (AMD EPYC).", "Together these used 75 vCPU-minutes."]}}